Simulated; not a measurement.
{"formula": "Sc3AlC4", "space_group": "Immm", "property": "optical response and colour of a metal", "method": {"name": "r²SCAN", "program": "dft", "known_error": "In our tests on 21 metals, its reflectance near 633 nm missed the measured one by 4 percentage points in the median, but by 19 to 28 in copper, TiN and AuAl₂, and in an earlier test by 38 in VN."}, "notes": ["The spectrum is that of independent particles, without local fields or spin–orbit coupling. The free electrons' damping isn't calculated, but taken as 0.1 eV. The transitions between bands are smeared by 0.1 eV, and their lifetimes, which would smooth peaks and dips, are left out.", "A reflectance is a flat surface's at normal incidence, and the colour is that of its mirror reflection in daylight. They and ε are means over polarisations. The film is free-standing and has that mean ε, and the sunlight is AM1.5G. The sphere is far smaller than the wavelength, and a value for a range is a mean over photon energy.", "The lowest plasmon is taken as the first energy at which ε₁ rises through zero with an ε₂ under 2, or under 5 if that zero is sharp. The strongest peak of energy loss can lie far higher. Over 8 eV ε₁ often grazes zero, so the plasmon can be many eV wide, and another zero could have counted. Its energy hasn't been tested against measurement."], "structure": {"cell": {"a": 3.456, "b": 4.438, "c": 12.057}, "sites": [["Sc", "2a", 0, 0, 0], ["Sc", "4j", 0.5, 0, 0.3107], ["Al", "2c", 0.5, 0.5, 0], ["C", "8l", 0, 0.3362, 0.3731]], "relaxed_in": "r²SCAN", "starting_structure": "a calculated one, made by putting other elements into a structure from the Materials Project or the Crystallography Open Database and relaxing it with the learned potential PET-OMat"}, "values": {"unscreened_plasma_energy_of_free_electrons_eV": 3.29, "least_unscreened_plasma_energy_over_polarisations_eV": 3.05, "polarisation_of_plasmon_and_onset": "along b", "lowest_plasmon_eV": 9.25, "interband_onset_eV": null, "reflectance_percent": {"450 nm": 39, "550 nm": 37, "633 nm": 42, "650 nm": 44}, "permittivity_at_633_nm": {"ε1": 1.6, "ε2": 11}, "interband_ε2": {"0.5 eV": 21, "0.75 eV": 22, "1 eV": 24, "1.25 eV": 17, "1.5 eV": 12, "2 eV": 10, "3 eV": 8.4, "5 eV": 7.8}, "colour_CIELAB": {"L*": 68, "a*": 4, "b*": -1, "C*": 4}, "sunlight_absorbed_by_an_opaque_piece_percent": 54, "daylight_through_a_10_nm_film_percent": 40, "width_of_hyperbolic_range_eV": 0.0, "absorption_of_a_small_sphere_in_water_um2_per_um3": {"400 to 700 nm": 19, "700 to 1350 nm": 7.2}, "mean_interband_ε2_from_800_to_2500_nm": 20}, "ground_state": {"method": "r²SCAN", "program": "dft", "energy_above_hull_meV_per_atom": 13, "magnetic_order": "none"}, "notes_on_the_results": {"notes": ["The free electrons' plasma energy is 3.29 eV (3.1 along a, 3.6 along b and 3.0 along c). The plasmon is given for light polarised along b, where the crystal conducts best. That polarisation's ε₁ first rises through zero at 0.72 eV, but with an ε₂ of 34 that is too damped to count as a plasmon. The lowest zero that is sharp, or has little loss, is the plasmon at 9.25 eV. By axis, the lowest plasmons are: 7.08 eV (a zero at 0.84 eV is too damped) along a, none under 8 eV (a zero at 0.72 eV is too damped) along b and none under 8 eV (a zero at 0.55 eV is too damped) along c.", "Up to 8 eV, the mean ε₂ of the transitions between bands has local peaks of 24 at 1.0 eV and 8.5 at 5.4 eV. For light polarised along b, the ε₂ of the transitions between bands is already over 1 at 0.3 eV, the lowest energy that is looked at, so no onset is given. A clear window, in which it stays under 1 just above the plasmon, is looked for only where the plasmon lies under 5 eV.", "At 633 nm, by axis, ε is 5.9 + 12i along a, −0.65 + 8.5i along b and −0.47 + 12i along c. Depending on the polarisation, it reflects 39% along a, 41% along b and 46% along c, a contrast of 7 points.", "Between 0.5 and 5 eV, a small sphere of it in water absorbs with its most prominent peak at 3.48 eV, where its cross-section for each volume is 33 μm² per μm³ and ε is −0.24 + 6.9i for the polarisation that absorbs most. The sphere's plasmon needs ε₁ near −3.5 and a small ε₂.", "From 5.81 eV to 7.98 eV, ε₁ is negative for one polarisation and positive for another, and that is the widest of several such stretches. But to count as hyperbolic it has to be larger in size than ε₂ in both, and no such range is 0.05 eV wide. Within that stretch it comes nearest at 7.68 eV, where ε is 1.7 + 5.4i along a, 1.2 + 8.5i along b and −1.1 + 5.3i along c."]}, "run_times": {"this_property": ["r²SCAN single point with independent-particle optics (8 atoms, 640 k-points, 46 empty bands, k·p interpolation between the k-points): 8.8 min on 4 vCPUs (AMD EPYC)."]}}